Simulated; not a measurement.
{"formula": "Ca(N2H4)2(BH4)2", "space_group": "C2/m", "property": "effective masses", "method": {"name": "r²SCAN+rVV10 without spin–orbit coupling or phonons, as the bare bands' conductivity masses, averaged over each edge's carriers at 300 K", "program": "The DFT code and BoltzTraP2 26.3.1", "known_error": "We have no test on bands as narrow as its holes', whose masses depend strongly on the functional, and whose real carriers often hop as small polarons, while in our tests the electrons' masses of 12 semiconductors were 8% off HSE06's."}, "notes": ["A carrier's mass is the harmonic mean over directions.", "The distance to the next band is the least at one k-point, among the states within 0.1 eV of the edge.", "Coordinates of k are in the reciprocal axes of the conventional cell.", "The remaining notes are on the crystal's structure and ground state.", "The gap in r²SCAN+rVV10 is typically 20 to 30% too narrow, by our tests."], "structure": {"cell": {"a": 9.799, "b": 8.539, "c": 4.561, "beta": 109.42}, "sites": [["Ca", "2a", 0, 0, 0], ["B", "4i", 0.2877, 0, 0.0165], ["N", "8j", 0.0479, 0.2095, 0.4087], ["H", "4i", 0.2923, 0, 0.7516], ["H", "4i", 0.4087, 0, 0.2072], ["H", "8j", 0.0456, 0.3181, 0.3124], ["H", "8j", 0.1493, 0.1949, 0.5643], ["H", "8j", 0.224, 0.118, 0.0556]], "relaxed_in": "r²SCAN+rVV10", "starting_structure": "a calculated one from the Materials Cloud three-dimensional crystals database, as copied in the data set Massive Atomic Diversity"}, "values": {"electron_mass_mₑ": 0.88, "electron_masses_by_direction_mₑ": {"at 13° from [10−1]": 0.5, "at 29° from [101]": 1.1, "along b": 1.9}, "electron_density_of_states_mass_mₑ": 1.1, "effective_density_of_conduction_states_at_300_K_per_cm3": 2.9e+19, "conduction_bottom_at": "zone-boundary point k = (0, 0, 0.5)", "distance_to_the_next_conduction_band_eV": 0.23, "hole_mass_mₑ": 3.1, "hole_masses_by_direction_mₑ": {"at 22° from c": 2.2, "along b": 2.7, "at 14° from [101]": 6.2}, "hole_density_of_states_mass_mₑ": 5.8, "effective_density_of_valence_states_at_300_K_per_cm3": 3.5e+20, "valence_top_at": "near k = (0.29, 0, −0.33)", "distance_to_the_next_valence_band_eV": 0.01}, "ground_state": {"method": "r²SCAN+rVV10", "program": "dft", "energy_above_hull_meV_per_atom": 180, "magnetic_order": "none"}, "run_times": {"this_property": ["r²SCAN+rVV10 single point with band energies, 5 runs (23 atoms, 60 k-points): from 6 s (bands at 84 k-points) to 13 s (bands at 320 k-points) on 16 vCPUs (AMD EPYC), summing to 44 s.", "r²SCAN+rVV10 single point with band energies (23 atoms, 60 k-points, bands at 1 k-point): 7 s on 4 vCPUs (AMD EPYC).", "BoltzTraP2, band interpolation and Boltzmann transport (23 atoms, 6 bands, 580 irreducible k-points): 7 s on 4 vCPUs (AMD EPYC).", "Together these used 13 vCPU-minutes."]}}